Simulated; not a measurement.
{"formula": "K2PdC2", "space_group": "P-3m1", "property": "elastic stiffness", "method": {"name": "r²SCAN, from the stresses under strains of about 1% with the atoms relaxed, at 0 K", "program": "dft", "known_error": "In our tests of r²SCAN on semiconductors and insulators without moments, the bulk modulus was typically 6% from the measured one (167 crystals), and the shear modulus 4%, mostly too high (57)."}, "notes": ["The constants are the independent ones, in Voigt's notation, with x along a and y in the plane of a and b.", "The first three moduli are a polycrystal's, as Hill's means of Reuss's and Voigt's bounds, and they give the sound speeds and the Debye temperature. The hydrostatic bulk modulus is a single crystal's, in the limit of zero pressure. The minimum conductivity is Cahill's estimate of what vibrations alone would carry in the same solid fully disordered, at high temperature, and isn't the crystal's.", "An elastically stable crystal can still have unstable vibrations.", "The remaining notes are on the crystal's structure and ground state.", "In an intermetallic compound, boride, carbide or silicide of a transition metal, the gap in r²SCAN can be too wide as well as too narrow."], "caution": "Some of these results are doubtful; see the notes after them.", "values": {"bulk_modulus_GPa": 37.6, "shear_modulus_GPa": 16.2, "young_modulus_GPa": 42.5, "poisson_ratio": 0.31, "elastically_stable": true, "elastic_constants_GPa": {"C11": 40.0, "C12": 18.5, "C13": 11.3, "C33": 263, "C44": 5.8, "C14": -3.1}, "density_g_per_cm3": 2.91, "hydrostatic_bulk_modulus_GPa": 28.0, "bulk_modulus_bounds_GPa": [28.0, 47.3], "shear_modulus_bounds_GPa": [7.8, 24.6], "universal_anisotropy_index": 12, "bulk_over_shear_modulus": 2.32, "young_moduli_along_x_y_z_GPa": [27.6, 27.6, 259], "linear_compressibilities_along_x_y_z_per_TPa": [16.6, 16.6, 2.37], "longitudinal_sound_speed_km_per_s": 4.51, "transverse_sound_speed_km_per_s": 2.36, "mean_sound_speed_km_per_s": 2.64, "debye_temperature_K": 273, "minimum_lattice_thermal_conductivity_W_per_m_K": 0.62}, "structure": {"cell": {"a": 5.113, "c": 5.26}, "sites": [["K", "2d", "1/3", "2/3", 0.2826], ["Pd", "1a", 0, 0, 0], ["C", "2c", 0, 0, 0.38]], "relaxed_in": "r²SCAN", "starting_structure": "a calculated one from the Materials Project"}, "ground_state": {"method": "r²SCAN", "program": "dft", "energy_above_hull_meV_per_atom": 0, "magnetic_order": "none"}, "notes_on_the_results": {"notes": ["The crystal is so anisotropic that its polycrystal's moduli are only a rough guide."]}, "run_times": {"this_property": ["r²SCAN relaxation in a fixed cell for the elastic constants, 3 runs (5 atoms, 180 k-points): from 8 s (3 steps) to 34 s (4 steps) on 4 vCPUs, summing to 55 s.", "r²SCAN relaxation in a fixed cell for the elastic constants (5 atoms, 180 k-points, 5 steps): 5 s on 16 vCPUs (AMD EPYC).", "Together these used 5.0 vCPU-minutes."]}}